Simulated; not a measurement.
{"formula": "Ba2Au3In4Sb", "space_group": "P-4m2", "property": "relaxed structure and formation energy", "method": {"name": "r²SCAN", "program": "dft", "known_error": "On alloys and other crystals with few anions or none in our tests, it missed measured formation enthalpies by 0.05 eV per atom and volumes by 1.5% on average. Its competing phases and elements may have used any of our builds. Put on one zero, their energies agreed within 0.13 meV per atom in nine of ten, but about one magnetic run in fifty ended in another state."}, "notes": ["A learned potential took the relaxation's first steps, and DFT finished it. No distortion of lower symmetry was looked for, except any that an order of spins or orbitals brings, so the crystal may be unstable against one.", "The values with spin–orbit coupling rest on a further run, with no atom moved. All the others leave it out.", "The hull is built from a list of measured and predicted phases of these elements, in the same method. Most of those were relaxed by a learned potential and then loosely by DFT, which in a few left the potential's cell as it was.", "In our tests the cohesive energies of 22 transition metals missed by 0.4 eV per atom on average, and a compound carries its elements' errors in proportion.", "The states at the Fermi level are averaged over about 0.1 eV.", "A label such as Au1 counts that element's sites, in the structure's order.", "Our list of phases has no other structure of this formula, so none was compared."], "structure": {"cell": {"a": 4.894, "c": 11.461}, "sites": [["Ba", "2g", 0, 0.5, 0.2491], ["Au", "1a", 0, 0, 0], ["Au", "2g", 0, 0.5, 0.6227], ["In", "1c", 0.5, 0.5, 0.5], ["In", "1d", 0, 0, 0.5], ["In", "2g", 0, 0.5, 0.8611], ["Sb", "1b", 0.5, 0.5, 0]], "relaxed_in": "r²SCAN", "before_relaxation": {"source": "a calculated one from the Alexandria database", "space_group": "P-4m2", "cell": {"a": 4.947, "c": 11.549}, "sites": [["Ba", "2g", 0, 0.5, 0.2502], ["Au", "1a", 0, 0, 0], ["Au", "2g", 0, 0.5, 0.6234], ["In", "1c", 0.5, 0.5, 0.5], ["In", "1d", 0, 0, 0.5], ["In", "2g", 0, 0.5, 0.8617], ["Sb", "1b", 0.5, 0.5, 0]]}}, "values": {"formation_energy_eV_per_atom": -0.627, "energy_above_hull_meV_per_atom": 77, "cohesive_energy_eV_per_atom": 3.28, "band_gap_eV": 0.0, "states_at_fermi_level_per_eV_per_atom": 0.39, "unenhanced_sommerfeld_coefficient_mJ_per_K2_per_mol_of_atoms": 0.92, "density_g_per_cm3": 8.75, "volume_Å3_per_atom": 27.45, "magnetic_order": "none", "formation_energy_with_spin_orbit_eV_per_atom": -0.635, "band_gap_with_spin_orbit_eV": 0.0, "states_at_fermi_level_with_spin_orbit_per_eV_per_atom": 0.4, "dimensions_of_bonding": 3, "is_polar": false, "nearest_neighbours_Å": {"Au–In": 2.73, "In–Sb": 2.92, "Ba–In": 3.68}, "neighbours": {"Ba": "8 In (4 at 3.68 and 4 at 3.78 Å), 6 Au at 3.76 Å and 2 Sb at 3.76 Å", "Au1": "4 In at 2.92 Å, 4 Sb at 3.46 Å and 4 Ba at 3.76 Å [distorted cuboctahedron]", "Au2": "5 In (1 at 2.73 and 4 at 2.82 Å) and 4 Ba at 3.76 Å", "In1 and In2": "4 Au at 2.82 Å, 4 In at 3.46 Å and 4 Ba at 3.78 Å [distorted cuboctahedron]", "In3": "3 Au (1 at 2.73 and 2 at 2.92 Å), 2 Sb at 2.92 Å and 4 Ba at 3.68 Å", "Sb": "4 In at 2.92 Å, 4 Au at 3.46 Å and 4 Ba at 3.76 Å [distorted cuboctahedron]"}, "lowest_mixture_of_other_formulas": [{"formula": "BaAuSb", "space_group": "P6_3/mmc", "share_of_atoms": 0.3, "formation_energy_eV_per_atom": -1.077, "structure_is_from": "the Materials Project"}, {"formula": "Ba4Au9In13", "space_group": "P-6m2", "share_of_atoms": 0.289, "formation_energy_eV_per_atom": -0.584, "structure_is_by_analogy": true}, {"formula": "BaAuIn3", "space_group": "I4mm", "share_of_atoms": 0.278, "formation_energy_eV_per_atom": -0.616, "structure_is_by_analogy": true}, {"formula": "AuIn2", "space_group": "Fm-3m", "share_of_atoms": 0.133, "formation_energy_eV_per_atom": -0.312, "structure_is_from": "the Materials Project"}], "energy_above_that_mixture_meV_per_atom": 77}, "notes_on_the_results": {"notes": ["The formation energy is relative to bcc Ba, fcc Au, tetragonal In and rhombohedral Sb.", "No lower state came from starting with parallel spins."]}, "run_times": {"relaxation_and_ground_state": ["The learned potential PET-MAD, first guess at the structure, which DFT may not use (10 atoms): 17 s on 4 vCPUs (AMD EPYC).", "r²SCAN single point, 5 runs (10 atoms): from 15 s (147 k-points, light settings) to 27 s (294 k-points) on 4 vCPUs (AMD EPYC), summing to 1.7 min.", "r²SCAN relaxation, 2 runs (10 atoms): 15 s (144 k-points, 5 steps) and 18 s (294 k-points, 4 steps) on 16 vCPUs (AMD EPYC).", "r²SCAN single point with band energies (10 atoms, 192 k-points, bands at 104 k-points): 13 s on 16 vCPUs (AMD EPYC).", "r²SCAN single point with density of states (10 atoms, 72 k-points, 576-point k-mesh for the density of states): 42 s on 4 vCPUs (AMD EPYC).", "r²SCAN+SOC single point with density of states (10 atoms, 72 k-points, 576-point k-mesh for the density of states): 51 s on 16 vCPUs (AMD EPYC).", "Together these used 37 vCPU-minutes."]}}